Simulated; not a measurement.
{"formula": "Nb3Ni4As4", "space_group": "Pm", "property": "electric field gradients and quadrupole couplings", "method": {"name": "r²SCAN", "program": "our DFT code", "known_error": "In our tests on 74 crystals, 83 quadrupole couplings of various elements lay typically 10% from the measured ones, and within 25% four times in five, though small ones can be far off."}, "notes": ["The gradients are for atoms at rest. Vzz is the tensor's principal value of largest size. A coupling is the size of eQVzz/h, for the isotope's tabulated quadrupole moment Q (Stone, IAEA, INDC(NDS)-0833, 2021). A site's number counts its element's sites in the structure's order.", "The gradient at Ni1, Ni2, Ni3 and Ni4 is less sure than the known error says. In our repeats of gradients over 0.3 × 10²¹ V/m² that passed our other checks, our DFT code's and VASP's sizes differed by over a quarter at 17 of 48 sites of Ni and 12 of 44 of Ir, against 4% of all others."], "caution": "Some of these results are doubtful; see the notes after them.", "structure": {"cell": {"a": 6.256, "b": 3.694, "c": 7.106, "beta": 92.2}, "sites": [["Nb", "1a", 0, 0, 0], ["Nb", "1a", 0.4901, 0, 0.139], ["Nb", "1b", 0.5467, 0.5, 0.4814], ["Ni", "1a", 0.4001, 0, 0.7513], ["Ni", "1a", 0.867, 0, 0.383], ["Ni", "1b", 0.1875, 0.5, 0.2466], ["Ni", "1b", 0.6613, 0.5, 0.8721], ["As", "1a", 0.2365, 0, 0.4485], ["As", "1a", 0.7823, 0, 0.693], ["As", "1b", 0.2795, 0.5, 0.9103], ["As", "1b", 0.8007, 0.5, 0.1922]], "relaxed_in": "r²SCAN", "starting_structure": "a guess, made by putting other elements into another crystal's structure, and relaxing or resizing it with learned potentials"}, "values": {"sites": {"Nb1": {"Vzz_1e21_V_per_m2": -5.23, "asymmetry": 0.6, "isotope": "93Nb", "quadrupole_coupling_size_MHz": 40.5, "highest_NQR_line_MHz": 6.54}, "Nb2": {"Vzz_1e21_V_per_m2": 3.84, "asymmetry": 0.97, "isotope": "93Nb", "quadrupole_coupling_size_MHz": 29.7, "highest_NQR_line_MHz": 4.55}, "Nb3": {"Vzz_1e21_V_per_m2": -5.8, "asymmetry": 0.14, "isotope": "93Nb", "quadrupole_coupling_size_MHz": 44.9, "highest_NQR_line_MHz": 7.47}, "Ni1": {"Vzz_1e21_V_per_m2": -1.81, "asymmetry": 0.57, "isotope": "61Ni", "quadrupole_coupling_size_MHz": 7.11, "highest_NQR_line_MHz": 3.74}, "Ni2": {"Vzz_1e21_V_per_m2": 0.85, "asymmetry": 0.71, "isotope": "61Ni", "quadrupole_coupling_size_MHz": 3.35, "highest_NQR_line_MHz": 1.81}, "Ni3": {"Vzz_1e21_V_per_m2": -1.65, "asymmetry": 0.58, "isotope": "61Ni", "quadrupole_coupling_size_MHz": 6.48, "highest_NQR_line_MHz": 3.42}, "Ni4": {"Vzz_1e21_V_per_m2": 2.98, "asymmetry": 0.65, "isotope": "61Ni", "quadrupole_coupling_size_MHz": 11.7, "highest_NQR_line_MHz": 6.23}, "As1": {"Vzz_1e21_V_per_m2": -3.09, "asymmetry": 0.86, "Vzz_axis": "towards a neighbouring Ni", "isotope": "75As", "quadrupole_coupling_size_MHz": 23.2, "highest_NQR_line_MHz": 13.0}, "As2": {"Vzz_1e21_V_per_m2": -12.0, "asymmetry": 0.68, "Vzz_axis": "towards a neighbouring Nb", "isotope": "75As", "quadrupole_coupling_size_MHz": 90.2, "highest_NQR_line_MHz": 48.5}, "As3": {"Vzz_1e21_V_per_m2": 9.21, "asymmetry": 0.31, "Vzz_axis": "towards a neighbouring Ni", "isotope": "75As", "quadrupole_coupling_size_MHz": 69.2, "highest_NQR_line_MHz": 35.2}, "As4": {"Vzz_1e21_V_per_m2": 5.6, "asymmetry": 0.25, "Vzz_axis": "at 59° to its shortest bond (to Ni)", "isotope": "75As", "quadrupole_coupling_size_MHz": 42.1, "highest_NQR_line_MHz": 21.3}}}, "ground_state": {"method": "r²SCAN", "program": "our DFT code", "energy_above_hull_meV_per_atom": 0, "magnetic_order": "none"}, "notes_on_the_results": {"notes": ["By Löwdin's projections, As2's p orbital along the axis of Vzz holds 1.31 electrons, and the two across it 1.22 each on average; As3's p orbital along the axis of Vzz holds 1.20 electrons, and the two across it 1.29 each on average; As4's p orbital along the axis of Vzz holds 1.26 electrons, and the two across it 1.28 each on average. These counts move charge from anions to cations, so they compare only between sites with like neighbours, and to about 0.03 electron. In our tests an imbalance of under 0.2 electron followed the gradient poorly.", "At Nb1, Nb2, Nb3, Ni1, Ni2, Ni3 and Ni4, a coarser mesh of k-points may change the gradient by up to a quarter, or by 0.04 × 10²¹ V/m² where it is small.", "Where the asymmetry is near 1, Vzz's sign and axis say little."]}, "run_times": {"this_property": ["Our DFT code, r²SCAN single point with electric field gradients, 2 runs (11 atoms): 23 s (540 k-points) and 45 s (1,120 k-points) on 16 vCPUs (AMD EPYC).", "Our DFT code, r²SCAN single point (11 atoms, 540 k-points): 31 s on 16 vCPUs (AMD EPYC).", "Together these used 26 vCPU-minutes."]}}